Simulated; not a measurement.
{"formula": "Ca2PdZn3Ge4", "space_group": "P-4m2", "property": "orbital make-up of the electronic states", "method": {"name": "r²SCAN, with Löwdin's projections of the states", "program": "our DFT code", "known_error": "In our tests on 61 crystals, our DFT code and VASP agreed within 0.05 eV on a centre and 1 point on a share nine times in ten, but another choice of orbitals often changes a share by 10 to 60% of itself, and typically moves a centre by 0.1 eV, or by 0.3 for an early metal's d and 0.7 for a metal's p."}, "notes": ["Our DFT code projects the states on free atoms' orbitals, made orthogonal by Löwdin's method, and our own script averages over energy, so counts and shares are approximate.", "A shell's centre is the mean energy of the middle 80% of its filled states, over all its element's atoms, and its marks are the means around their 10% and 90% points. Its count includes its share of the bonds, so a formally empty shell has one too.", "In our tests against measurement (in arXiv:1505.05245 and arXiv:2007.11150), r²SCAN put the d states of Zn and Cd 1.6 to 3.2 eV too high.", "Energies are from the Fermi level, and states are counted down to −12 eV, or −17 for Zn 3d, Ge 4s and Ge 4p. A shell may have gaps between its marks, so its centre is a mean and needn't be a level. Weight in a distant band can pull a mark far out, and the centre too.", "Densities of states are of both spins, and are converged to about 5%, except beside narrow peaks and in dips. Those at the Fermi level are averaged over about 0.1 eV, so beside a steep edge they take in its tail.", "The rest of the states lies in shells that aren't named, such as most elements' outer s, or in no orbital, as between the atoms. Most metals' empty p shells aren't projected on, so their neighbours' counts and shares take in part of that weight.", "The empty d shell of Ca is projected on for the shares, and not for the counts.", "The d shell of Ca is wide enough to take in part of the neighbours' states, so its weight at the Fermi level can be too high."], "values": {"filled_shells": {"Pd 4d": {"electrons_per_atom": 9.4, "centre_eV": -3.28, "lower_mark_eV": -4.6, "upper_mark_eV": -1.4}, "Zn 3d": {"electrons_per_atom": 9.9, "centre_eV": -7.77, "lower_mark_eV": -8.2, "upper_mark_eV": -7.3}, "Ge 4s": {"electrons_per_atom": 1.7, "centre_eV": -8.63, "lower_mark_eV": -11.0, "upper_mark_eV": -3.0}, "Ge 4p": {"electrons_per_atom": 3.6, "centre_eV": -3.08, "lower_mark_eV": -7.0, "upper_mark_eV": -0.7}}, "states_at_the_fermi_level_per_eV_per_atom": 0.34, "mean_states_per_eV_per_atom_in_ranges_from_the_fermi_level": {"−1.5 to 0 eV": 0.41, "−0.3 to 0 eV": 0.33, "0 to 0.3 eV": 0.34, "0 to 1.5 eV": 0.21}, "shares_at_the_fermi_level_percent": {"Ge 4p": 54, "Ca 3d": 15, "Pd 4d": 12, "Ge 4s": 6, "Zn 3d": 1, "the rest": 12}, "states_at_the_fermi_level_per_eV_per_atom_of_its_element": {"Ca 3d": 0.26, "Pd 4d": 0.4, "Zn 3d": 0.017, "Ge 4s": 0.049, "Ge 4p": 0.47}}, "structure": {"cell": {"a": 4.221, "c": 10.653}, "sites": [["Ca", "2g", 0, 0.5, 0.2417], ["Pd", "1a", 0, 0, 0], ["Zn", "1b", 0.5, 0.5, 0], ["Zn", "2g", 0, 0.5, 0.6383], ["Ge", "1c", 0.5, 0.5, 0.5], ["Ge", "1d", 0, 0, 0.5], ["Ge", "2g", 0, 0.5, 0.8665]], "relaxed_in": "r²SCAN", "starting_structure": "a calculated one from the Alexandria database"}, "ground_state": {"method": "r²SCAN", "program": "our DFT code", "energy_above_hull_meV_per_atom": 55, "magnetic_order": "none"}, "notes_on_the_results": {"notes": ["Within 1.5 eV of the Fermi level the density of states, per eV and atom and averaged over about 0.1 eV, is highest (0.52) at −1.20 eV. Within 1.5 eV of the Fermi level it is lowest (0.14) at +0.55 eV."]}, "run_times": {"this_property": ["Our DFT code, r²SCAN single point with density of states, 2 runs (10 atoms, 324 k-points, 1,792-point k-mesh for the density of states): 28 to 34 s each on 16 vCPUs (AMD EPYC).", "Of these, the runs added for the analysis of the shells (methods run: r²SCAN) used 7.5 vCPU-minutes.", "Of these, the runs added for the analysis of the Fermi level (methods run: r²SCAN) used 9.1 vCPU-minutes.", "A calculation may also rest on runs that weren't added for it."]}}